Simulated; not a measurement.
{"material": "amorphous Si₀.₈Zr₀.₂O₂ on 4H-SiC", "family": "amorphous insulators on GaN and silicon carbide", "design": {"channel": "4H-SiC", "host": "Si", "guest": "Zr", "share": 0.2, "nitrogen": 0}, "what": "one cell of amorphous Si₀.₈Zr₀.₂O₂", "formula": "Zr7O70Si28", "method": "Quenched from the melt with the learned potential PET-MAD, which also gave the vibrations, and relaxed with its cell in r²SCAN (our DFT code). The gap with vibrations is from one snapshot, so its difference from the gap at rest is noisy. A gap is at Γ. It passes over one filled level for every 20 anions, and up to as many empty ones that are spread over fewer than ten atoms. The optical permittivity is from r²SCAN in VASP.", "check_against_measurements": {"summary": "Barriers for holes were compared with 18 photoemission values from three groups, mostly of simple oxides on GaN. A change of insulator within one group's values was 0.63 eV off, against 1.03 eV for predicting no change, but among the metal oxides alone it was hardly better than predicting no change. Barriers for electrons failed the same check (1.6 eV off, no better than no change), and oxynitrides, the interface's own dipole and the other properties are unchecked.", "properties": {"barrier for holes": {"bar": "missed, with an error in a change of 0.63 eV, where 0.5 was allowed and predicting no change gives 1.03", "least_change_taken_as_resolved": "0.65 eV"}}, "failed": {"barrier for electrons": "an error in a change of 1.63 eV, against a bar of 0.50 and 1.60 for predicting no change"}}, "known_limit": "Against 12 measured cases on GaN and SiC, ten of this method's conduction edges were within about 0.8 eV, as often high as low. MgO's was about 3 eV too low, and that of an oxide of Al and Ti 1.5 eV too high. So a change in the barrier for electrons between insulators was no better than predicting none.", "caveats": ["By our own rule, a cell is partly crystallised if its cations' strongest Bragg peak is over half a perfect crystal's. Glassy ones have 0.15 to 0.4 of it, and some lie between.", "The hybrid's gaps of these glasses can miss those of real films by about 2 eV either way. Silica's is 9.9 eV against a measured 8.9 (Afanas'ev and Stesmans, 2000), and MgO's barriers on GaN are 2.3 eV for holes and 0.1 for electrons, against a measured 1.2 and 2.8 (Supardan and colleagues, 2019)."], "quench_ps": 13.8, "partly_crystallised": false, "density_g_cm3": 2.663, "optical_permittivity_zz": 2.408, "gap_ev": {"r2scan": 5.543, "hse06": 6.689, "dielectric_dependent_pbe0": 9.404, "dielectric_dependent_pbe0_with_vibrations": 8.656}, "cations": {"Si": {"anions_around": 4.036, "median_bond_angstrom": 1.619}, "Zr": {"anions_around": 4.857, "median_bond_angstrom": 1.999}}, "largest_force_left_ev_angstrom": 0.026, "structure_from_learned_potential": {"lattice_angstrom": [[11.646, 0.0, 0.0], [0.0, 11.646, 0.0], [0.0, 0.0, 11.646]], "sites_fractional": [["O", 0.4347, 0.8552, 0.7064], ["O", 0.5312, 0.6625, 0.614], ["O", 0.0476, 0.9109, 0.9264], ["O", 0.4133, 0.1774, 0.6615], ["O", 0.6422, 0.9817, 0.8693], ["O", 0.412, 0.0031, 0.8716], ["O", 0.2669, 0.5179, 0.8777], ["Zr", 0.2044, 0.8162, 0.4237], ["Si", 0.0022, 0.0262, 0.2448], ["O", 0.7892, 0.2819, 0.917], ["Si", 0.548, 0.2145, 0.6393], ["O", 0.5527, 0.3061, 0.5323], ["O", 0.1433, 0.1119, 0.925], ["Zr", 0.0612, 0.6842, 0.6641], ["Zr", 0.5453, 0.4895, 0.5996], ["O", 0.7514, 0.3891, 0.1129], ["Si", 0.3415, 0.9266, 0.7799], ["O", 0.0566, 0.6929, 0.8697], ["O", 0.8923, 0.7418, 0.0894], ["O", 0.6253, 0.9077, 0.393], ["Si", 0.6719, 0.4111, 0.2234], ["Si", 0.5326, 0.0452, 0.9272], ["Si", 0.2936, 0.4158, 0.9662], ["O", 0.8141, 0.5126, 0.9359], ["O", 0.6035, 0.2974, 0.2628], ["O", 0.2189, 0.6356, 0.7015], ["Si", 0.4917, 0.9099, 0.1451], ["O", 0.4244, 0.1464, 0.3932], ["O", 0.6258, 0.7687, 0.7925], ["O", 0.4016, 0.3441, 0.9193], ["Si", 0.2571, 0.8375, 0.1248], ["O", 0.9777, 0.4333, 0.2952], ["O", 0.31, 0.4675, 0.0925], ["O", 0.0099, 0.0608, 0.1085], ["Zr", 0.8629, 0.2241, 0.78], ["O", 0.5505, 0.181, 0.9122], ["Si", 0.9482, 0.9218, 0.8036], ["O", 0.1881, 0.3262, 0.9607], ["O", 0.1202, 0.9463, 0.4884], ["Si", 0.6972, 0.0528, 0.5999], ["O", 0.7901, 0.7803, 0.2922], ["O", 0.3911, 0.483, 0.6798], ["O", 0.5784, 0.5132, 0.2048], ["Zr", 0.9348, 0.62, 0.9805], ["Si", 0.8813, 0.1491, 0.4271], ["Si", 0.5162, 0.579, 0.3118], ["Si", 0.2795, 0.1436, 0.658], ["O", 0.2674, 0.0108, 0.6995], ["O", 0.832, 0.8523, 0.8442], ["O", 0.3374, 0.3772, 0.2972], ["Zr", 0.4704, 0.9831, 0.4214], ["O", 0.1089, 0.7022, 0.5056], ["Si", 0.9109, 0.7693, 0.2261], ["Si", 0.1407, 0.2382, 0.8649], ["O", 0.7546, 0.4612, 0.3233], ["O", 0.5133, 0.4921, 0.4232], ["O", 0.0168, 0.533, 0.0942], ["O", 0.3844, 0.5982, 0.2694], ["O", 0.8641, 0.3503, 0.6714], ["O", 0.6066, 0.8367, 0.1745], ["O", 0.1817, 0.7525, 0.0405], ["O", 0.9308, 0.5752, 0.6921], ["Si", 0.0387, 0.541, 0.2326], ["Si", 0.5056, 0.7353, 0.7271], ["O", 0.0017, 0.1443, 0.4971], ["O", 0.247, 0.8422, 0.8415], ["O", 0.435, 0.9621, 0.2574], ["O", 0.7117, 0.507, 0.6344], ["O", 0.9853, 0.8871, 0.2473], ["O", 0.6095, 0.4075, 0.9392], ["Si", 0.6537, 0.8066, 0.3034], ["Zr", 0.4723, 0.3006, 0.3701], ["O", 0.4233, 0.6608, 0.8115], ["O", 0.2146, 0.2277, 0.7473], ["O", 0.9853, 0.6627, 0.2771], ["O", 0.0132, 0.2733, 0.8347], ["O", 0.2092, 0.9631, 0.0805], ["O", 0.8913, 0.0857, 0.3032], ["Si", 0.1027, 0.0198, 0.0151], ["O", 0.9185, 0.0532, 0.7842], ["O", 0.1733, 0.536, 0.2599], ["Si", 0.1197, 0.0806, 0.4593], ["O", 0.7908, 0.0786, 0.5038], ["Si", 0.8707, 0.4147, 0.3817], ["O", 0.8945, 0.4863, 0.4962], ["O", 0.5524, 0.3233, 0.7397], ["O", 0.6862, 0.1653, 0.6878], ["O", 0.2216, 0.1468, 0.5294], ["O", 0.5285, 0.0125, 0.0601], ["Si", 0.7031, 0.8826, 0.7947], ["Si", 0.3011, 0.4914, 0.2292], ["Si", 0.8475, 0.4814, 0.6283], ["Si", 0.1422, 0.7926, 0.9146], ["O", 0.114, 0.0761, 0.3157], ["Si", 0.5282, 0.3137, 0.8775], ["O", 0.0156, 0.8485, 0.7097], ["O", 0.3544, 0.8693, 0.4732], ["O", 0.5661, 0.0747, 0.5575], ["O", 0.5839, 0.6934, 0.3456], ["O", 0.2236, 0.8115, 0.2541], ["Si", 0.3252, 0.5716, 0.7632], ["O", 0.3909, 0.8291, 0.0888], ["Si", 0.7434, 0.3988, 0.9749], ["O", 0.7209, 0.9331, 0.6644], ["O", 0.8473, 0.2803, 0.4076]]}, "structure_after_r2scan": {"lattice_angstrom": [[11.595, -0.157, 0.006], [-0.157, 11.638, -0.205], [0.006, -0.205, 11.766]], "sites_fractional": [["O", 0.4264, 0.8536, 0.6974], ["O", 0.5265, 0.661, 0.6097], ["O", 0.0468, 0.9136, 0.9248], ["O", 0.4147, 0.1656, 0.6643], ["O", 0.6457, 0.9957, 0.8556], ["O", 0.4134, 0.9976, 0.8716], ["O", 0.2718, 0.5207, 0.8843], ["Zr", 0.1907, 0.8193, 0.4159], ["Si", 0.0081, 0.027, 0.2465], ["O", 0.7894, 0.2758, 0.9156], ["Si", 0.5469, 0.2128, 0.639], ["O", 0.5446, 0.3056, 0.536], ["O", 0.1398, 0.1168, 0.929], ["Zr", 0.0636, 0.6805, 0.665], ["Zr", 0.5436, 0.4889, 0.6019], ["O", 0.7484, 0.3802, 0.1146], ["Si", 0.3382, 0.9241, 0.7781], ["O", 0.0529, 0.6917, 0.867], ["O", 0.8977, 0.7367, 0.0918], ["O", 0.6215, 0.9103, 0.389], ["Si", 0.6703, 0.4059, 0.2251], ["Si", 0.5354, 0.0438, 0.9256], ["Si", 0.2958, 0.4207, 0.9711], ["O", 0.8215, 0.5046, 0.9437], ["O", 0.5992, 0.2937, 0.2664], ["O", 0.2158, 0.6222, 0.7037], ["Si", 0.496, 0.9035, 0.1388], ["O", 0.4145, 0.147, 0.3922], ["O", 0.6206, 0.7791, 0.7839], ["O", 0.4018, 0.3475, 0.9234], ["Si", 0.2561, 0.841, 0.1202], ["O", 0.9791, 0.438, 0.301], ["O", 0.3116, 0.4741, 0.0977], ["O", 0.0157, 0.0599, 0.1127], ["Zr", 0.865, 0.2233, 0.7769], ["O", 0.5441, 0.1815, 0.9228], ["Si", 0.9516, 0.9249, 0.7992], ["O", 0.1873, 0.3311, 0.9652], ["O", 0.1041, 0.9471, 0.4864], ["Si", 0.6951, 0.0539, 0.5903], ["O", 0.7921, 0.7859, 0.2902], ["O", 0.3921, 0.4774, 0.6859], ["O", 0.5784, 0.5073, 0.2092], ["Zr", 0.9456, 0.6129, 0.986], ["Si", 0.8831, 0.1523, 0.4246], ["Si", 0.5209, 0.5762, 0.3177], ["Si", 0.2786, 0.1385, 0.6642], ["O", 0.2605, 0.0077, 0.7059], ["O", 0.8293, 0.8624, 0.8342], ["O", 0.3356, 0.3793, 0.2966], ["Zr", 0.4648, 0.9861, 0.4119], ["O", 0.1127, 0.7022, 0.5082], ["Si", 0.9137, 0.7698, 0.2269], ["Si", 0.1409, 0.2404, 0.8682], ["O", 0.7555, 0.4598, 0.3232], ["O", 0.516, 0.4897, 0.4259], ["O", 0.0232, 0.5307, 0.1012], ["O", 0.3899, 0.6001, 0.2786], ["O", 0.8627, 0.3484, 0.6714], ["O", 0.6031, 0.8258, 0.1755], ["O", 0.1738, 0.7567, 0.0367], ["O", 0.9303, 0.5734, 0.6959], ["Si", 0.0415, 0.5441, 0.2383], ["Si", 0.5003, 0.7387, 0.7207], ["O", 0.0034, 0.1536, 0.4948], ["O", 0.2448, 0.8382, 0.839], ["O", 0.4405, 0.9665, 0.2471], ["O", 0.7091, 0.5042, 0.6426], ["O", 0.9921, 0.8877, 0.2484], ["O", 0.613, 0.406, 0.9414], ["Si", 0.6544, 0.8062, 0.3028], ["Zr", 0.4663, 0.3011, 0.3711], ["O", 0.4216, 0.6658, 0.808], ["O", 0.2194, 0.2265, 0.7547], ["O", 0.9876, 0.6672, 0.281], ["O", 0.0158, 0.2773, 0.8328], ["O", 0.2147, 0.9669, 0.0751], ["O", 0.896, 0.0855, 0.3022], ["Si", 0.106, 0.0223, 0.0159], ["O", 0.9277, 0.0559, 0.7772], ["O", 0.1764, 0.5422, 0.2678], ["Si", 0.1174, 0.0814, 0.4623], ["O", 0.7921, 0.0806, 0.4987], ["Si", 0.8696, 0.4157, 0.3831], ["O", 0.8888, 0.4863, 0.5004], ["O", 0.551, 0.3165, 0.7453], ["O", 0.6857, 0.166, 0.6814], ["O", 0.2206, 0.143, 0.5379], ["O", 0.5435, 0.9979, 0.0516], ["Si", 0.7027, 0.8919, 0.7833], ["Si", 0.3025, 0.4949, 0.2341], ["Si", 0.845, 0.4786, 0.632], ["Si", 0.1377, 0.795, 0.9122], ["O", 0.1202, 0.0771, 0.3199], ["Si", 0.5268, 0.3113, 0.8813], ["O", 0.021, 0.8465, 0.7111], ["O", 0.3414, 0.8795, 0.4637], ["O", 0.5649, 0.0765, 0.5478], ["O", 0.5938, 0.6903, 0.3509], ["O", 0.223, 0.8167, 0.2478], ["Si", 0.3243, 0.5683, 0.7666], ["O", 0.3893, 0.8257, 0.0828], ["Si", 0.7455, 0.392, 0.9784], ["O", 0.7188, 0.9364, 0.6534], ["O", 0.8463, 0.2808, 0.4043]]}, "run_times": ["r²SCAN and HSE06 on the channel's crystal in our DFT code (8 atoms): 8 s on 16 vCPUs (Intel Xeon).", "melt, quench and vibrations of the glass with PET-MAD, 6 runs (105 atoms): 2,096 to 2,919 s each on 4 vCPUs (AMD EPYC).", "r²SCAN relaxation of the glass in our DFT code, 6 runs (105 atoms): 147 to 298 s each on 16 vCPUs (AMD EPYC, Intel Xeon).", "levels of the glass in our DFT code, once with HSE06 and twice with dielectric-dependent PBE0, 6 runs (105 atoms): 172 to 448 s each on 16 vCPUs (AMD EPYC, Intel Xeon).", "melt and quench of the insulator on the channel with PET-MAD, 10 runs (285 atoms): 717 to 1,153 s each on 16 vCPUs (AMD EPYC, Intel Xeon).", "r²SCAN relaxation of the stack in our DFT code, 10 runs (381 atoms): 196 to 439 s each on 16 vCPUs (Intel Xeon)."]}